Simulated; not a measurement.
{"formula": "CaRh6Sn3Si", "space_group": "P-6m2", "property": "electric field gradients and quadrupole couplings", "method": {"name": "r²SCAN", "program": "dft", "known_error": "In our tests on 74 crystals, 83 quadrupole couplings of various elements lay typically 10% from the measured ones, and within 25% four times in five, though small ones can be far off."}, "notes": ["The gradients are for atoms at rest. Vzz is the tensor's principal value of largest size. A coupling is the size of eQVzz/h, for the isotope's tabulated quadrupole moment Q (Stone, IAEA, INDC(NDS)-0833, 2021). A site's number counts its element's sites in the structure's order.", "Spin–orbit coupling is left out, which can move the gradients at and beside Sn. In our tests it moved some heavy elements' by next to nothing, and Bi's in Bi₂Se₃ by over half."], "caution": "Some of these results are doubtful; see the notes after them.", "structure": {"cell": {"a": 7.465, "c": 3.904}, "sites": [["Ca", "1a", 0, 0, 0], ["Rh", "3j", 0.5215, 0.4785, 0], ["Rh", "3k", 0.2109, 0.7891, 0.5], ["Sn", "3k", 0.8062, 0.1938, 0.5], ["Si", "1c", "1/3", "2/3", 0]], "relaxed_in": "r²SCAN", "starting_structure": "a guess, made by putting other elements into another crystal's structure, and relaxing or resizing it with learned potentials"}, "values": {"sites": {"Ca": {"Vzz_1e21_V_per_m2": -1.02, "asymmetry": 0.0, "Vzz_axis": "along c", "isotope": "43Ca", "quadrupole_coupling_size_MHz": 1.01, "highest_NQR_line_MHz": 0.216}, "Rh1": {"Vzz_1e21_V_per_m2": 3.87, "asymmetry": 0.14}, "Rh2": {"Vzz_1e21_V_per_m2": -4.28, "asymmetry": 0.58}, "Sn": {"Vzz_1e21_V_per_m2": 12.8, "asymmetry": 0.62}, "Si": {"Vzz_1e21_V_per_m2": 0.82, "asymmetry": 0.0}}}, "ground_state": {"method": "r²SCAN", "program": "dft", "energy_above_hull_meV_per_atom": 0, "magnetic_order": "none"}, "notes_on_the_results": {"notes": ["At Rh1, Rh2, Sn and Si, a coarser mesh of k-points may change the gradient by up to a quarter, or by 0.04 × 10²¹ V/m² where it is small."]}, "run_times": {"this_property": ["r²SCAN single point with electric field gradients (11 atoms, 1,296 k-points): 17 s on 16 vCPUs (AMD EPYC).", "r²SCAN single point with electric field gradients (11 atoms, 637 k-points): 33 s on 4 vCPUs (AMD EPYC).", "Together these used 6.7 vCPU-minutes."]}}